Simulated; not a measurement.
{"formula": "Li2BaSe2", "space_group": "I4/mmm", "property": "effective masses", "method": {"name": "r²SCAN without spin–orbit coupling or phonons, as the bare bands' conductivity masses, averaged over each edge's carriers at 300 K", "program": "The DFT code and BoltzTraP2 26.3.1", "known_error": "In our tests against HSE06 with spin–orbit coupling, r²SCAN's mean masses were 8% off for the electrons of 12 semiconductors and 13% off for the holes of nine, which were mostly too light."}, "notes": ["A carrier's mass is the harmonic mean over directions.", "The distance to the next band is the least at one k-point, among the states within 0.1 eV of the edge.", "Values are capped at 50 mₑ. A heavier mass is only rough, and the interpolation's noise can make it far too light.", "The remaining notes are on the crystal's structure and ground state.", "The gap in r²SCAN is typically 20 to 30% too narrow, by our tests."], "structure": {"cell": {"a": 4.133, "c": 13.531}, "sites": [["Li", "4d", 0, 0.5, 0.25], ["Ba", "2a", 0, 0, 0], ["Se", "4e", 0, 0, 0.3622]], "relaxed_in": "r²SCAN", "starting_structure": "a calculated one from the Alexandria database"}, "values": {"electron_mass_mₑ": 0.58, "electron_masses_by_direction_mₑ": {"in the ab plane": 0.39, "along c": "over 50"}, "electron_density_of_states_mass_mₑ": 1.3, "effective_density_of_conduction_states_at_300_K_per_cm3": 3.7e+19, "conduction_bottom_at": "Γ", "distance_to_the_next_conduction_band_eV": 0.54, "hole_mass_mₑ": 0.85, "hole_masses_by_direction_mₑ": {"in the ab plane": 2.3, "along c": 0.37}, "hole_density_of_states_mass_mₑ": 1.1, "effective_density_of_valence_states_at_300_K_per_cm3": 3.1e+19, "valence_top_at": "Γ", "distance_to_the_next_valence_band_eV": 0.25}, "ground_state": {"method": "r²SCAN", "program": "dft", "energy_above_hull_meV_per_atom": 31, "magnetic_order": "none"}, "notes_on_the_results": {"notes": ["Electrons, whose edge lies at Γ: 0.39 mₑ in the ab plane and 60 along c, with a harmonic mean of 0.58. Their density-of-states mass, with all bands and valleys, is 1.30 mₑ. At the edge's own wavevector, the next band lies 1.57 eV higher. Among the states within 0.1 eV of the edge, that vertical distance falls to about 0.54 eV."]}, "run_times": {"this_property": ["r²SCAN single point with band energies, 6 runs (5 atoms, 72 k-points): from 10 s (bands at 249 k-points) to 17 s (bands at 320 k-points) on 4 vCPUs (Intel Xeon), summing to 77 s.", "BoltzTraP2, band interpolation and Boltzmann transport (5 atoms, 4 bands, 580 irreducible k-points): 23 s on 4 vCPUs (AMD EPYC).", "Together these used 6.7 vCPU-minutes."]}}